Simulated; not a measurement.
{"formula": "CuTa2O6", "space_group": "Pmmm", "property": "orbital make-up of the electronic states", "method": {"name": "r²SCAN+U (U = 3 eV on Cu), with Löwdin's projections of the states", "program": "our DFT code", "known_error": "In our tests on eleven compounds of Cr to Ni, VASP's U, which acts on other orbitals than our DFT code's, gave the d states 1 to 9 points more of the valence edge, in one made the lowest empty state another band's, and moved the d states' centre up by up to 0.4 eV and the anion's p down by up to 0.6 in the five where those were compared, while another choice of orbitals often changes a share by 10 to 60% of itself."}, "notes": ["Our DFT code projects the states on free atoms' orbitals, made orthogonal by Löwdin's method, and our own script averages over energy, so counts and shares are approximate.", "A shell's centre is the mean energy of the middle 80% of its filled states, over all its element's atoms, and its marks are the means around their 10% and 90% points. Its count includes its share of the bonds, so a formally empty shell has one too.", "What a shell has below the lowest energy that is counted, as in the 2s bands of N, O and F, is left out, so its count can be short.", "Energies are from the valence-band top, and states are counted down to −12 eV. A shell may have gaps between its marks, so its centre is a mean and needn't be a level. Weight in a distant band can pull a mark far out, and the centre too.", "The U lowers the filled states of the shell that it acts on and raises the empty ones, so these figures depend on its size.", "The shares of the highest filled and the lowest empty state are means over any states that are degenerate with them. Those within 0.3 eV can differ, since a flatter band nearby can outweigh that state.", "The rest of the states lies in shells that aren't named, such as most elements' outer s, or in no orbital, as between the atoms. Most metals' empty p shells aren't projected on, so their neighbours' counts and shares take in part of that weight.", "These states are calculated without spin–orbit coupling, which would split Ta 5d.", "The remaining notes are on the crystal's structure and ground state.", "In our tests on ten oxides and oxychlorides of divalent Cu, the gap in r²SCAN with a U missed measured ones by 0.4 eV on average, and was from 1.0 too narrow to 0.4 too wide.", "r²SCAN+U can choose the wrong magnetic order, or give one to a crystal that really has none."], "caution": "The crystal's structure or ground state is in some doubt; see the notes after the results.", "structure": {"cell": {"a": 7.499, "b": 7.516, "c": 7.556}, "sites": [["Cu", "1a", 0, 0, 0], ["Cu", "1b", 0.5, 0, 0], ["Cu", "1c", 0, 0, 0.5], ["Cu", "1h", 0.5, 0.5, 0.5], ["Ta", "8A", 0.2489, 0.2549, 0.2502], ["O", "4u", 0, 0.2979, 0.2952], ["O", "4v", 0.5, 0.1815, 0.188], ["O", "4w", 0.1933, 0, 0.3213], ["O", "4x", 0.2967, 0.5, 0.1954], ["O", "4y", 0.187, 0.1845, 0], ["O", "4z", 0.3207, 0.3083, 0.5]], "relaxed_in": "r²SCAN+U (U = 3 eV on Cu)", "starting_structure": "a calculated one from the Materials Project"}, "values": {"filled_shells": {"Cu 3d": {"electrons_per_atom": 9.2, "centre_eV": -3.43, "lower_mark_eV": -5.5, "upper_mark_eV": -1.5}, "Ta 5d": {"electrons_per_atom": 2.3, "centre_eV": -4.03, "lower_mark_eV": -5.7, "upper_mark_eV": -1.7}, "O 2p": {"electrons_per_atom": 4.9, "centre_eV": -2.73, "lower_mark_eV": -5.4, "upper_mark_eV": -0.7}}, "shares_within_0.3_eV_of_the_valence_band_top_percent": {"O 2p": 78, "Cu 3d": 16, "Ta 5d": 3, "the rest": 3}, "shares_within_0.3_eV_of_the_conduction_band_bottom_percent": {"Cu 3d": 60, "O 2p": 20, "Ta 5d": 17, "the rest": 3}, "shares_of_the_highest_filled_state_percent": {"O 2p": 79, "Cu 3d": 16, "Ta 5d": 2, "the rest": 2}, "shares_of_the_lowest_empty_state_percent": {"Cu 3d": 61, "Ta 5d": 24, "O 2p": 12, "the rest": 3}, "other_spins_edge_below_the_valence_band_top_eV": 0.2, "other_spins_edge_above_the_conduction_band_bottom_eV": 0.05, "top_and_bottom_have_opposite_spins": true}, "ground_state": {"method": "r²SCAN+U", "program": "our DFT code", "energy_above_hull_meV_per_atom": 0, "magnetic_order": "ferrimagnetic"}, "notes_on_the_results": {"notes": ["The remaining notes are on the crystal's structure and ground state.", "The electrons with a U may settle in several states, and this is the lowest that a search found in this cell."]}, "run_times": {"this_property": ["Our DFT code, r²SCAN+U single point with density of states (36 atoms, 4×4×4 k-mesh, 8×8×8 k-mesh for the density of states, spin-polarised): 6.8 min on 16 vCPUs (AMD EPYC)."]}}